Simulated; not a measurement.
{"formula": "Cs8O3Br2", "space_group": "C2/m", "property": "relaxed structure and formation energy", "method": {"name": "r²SCAN+rVV10", "program": "dft"}, "notes": ["A learned potential took the relaxation's first steps, and DFT finished it. No distortion of lower symmetry was looked for, except any that an order of spins or orbitals brings, so the crystal may be unstable against one.", "The hull is built from a list of measured and predicted phases of these elements, in the same method. Most of those were relaxed by a learned potential and then loosely by DFT, which in a few left the potential's cell as it was.", "A label such as Cs1 counts that element's sites, in the structure's order.", "The formation energy is relative to bcc Cs, O₂ molecules and solid Br₂.", "Our list of phases has no other structure of this formula, so none was compared.", "The gap in r²SCAN+rVV10 is typically 20 to 30% too narrow, by our tests."], "structure": {"cell": {"a": 16.802, "b": 8.494, "c": 7.585, "beta": 106.71}, "sites": [["Cs", "4i", 0.0965, 0, 0.3973], ["Cs", "4i", 0.3854, 0, 0.5006], ["Cs", "8j", 0.0923, 0.2255, 0.8804], ["O", "2a", 0, 0, 0], ["O", "4h", 0, 0.26, 0.5], ["Br", "4i", 0.268, 0, 0.8285]], "relaxed_in": "r²SCAN+rVV10", "before_relaxation": {"source": "a calculated one from the Alexandria database", "space_group": "C2/m", "cell": {"a": 17.334, "b": 8.993, "c": 7.671, "beta": 107.9}, "sites": [["Cs", "4i", 0.0934, 0, 0.3956], ["Cs", "4i", 0.3919, 0, 0.5126], ["Cs", "8j", 0.0951, 0.2176, 0.8806], ["O", "2a", 0, 0, 0], ["O", "4h", 0, 0.2616, 0.5], ["Br", "4i", 0.2722, 0, 0.8348]]}}, "values": {"formation_energy_eV_per_atom": -1.428, "energy_above_hull_meV_per_atom": 59, "cohesive_energy_eV_per_atom": 2.79, "band_gap_eV": 1.29, "gap_is_direct": false, "least_direct_gap_eV": 1.33, "density_g_per_cm3": 4.07, "volume_Å3_per_atom": 39.87, "magnetic_order": "none", "dimensions_of_bonding": 3, "is_polar": false, "nearest_neighbours_Å": {"Cs–O": 2.78, "Cs–Br": 3.58}, "neighbours": {"Cs1": "3 O (2 at 2.97 and 1 at 2.98 Å) and 1 Br at 3.68 Å [CsO₃Br, with angles of 95, 96, 97 and 163°]", "Cs2": "2 O at 2.80 Å (93° apart) and 1 Br at 3.59 Å [CsO₂Br, with angles of 93 and 121°]", "Cs3": "2 O at 2.78 and 2.87 Å (102° apart) and 2 Br at 3.58 and 3.63 Å [CsO₂Br₂, with angles of 90 to 128°]", "O1": "6 Cs (4 at 2.78 and 2 at 2.98 Å)", "O2": "6 Cs (2 at 2.80, 2 at 2.87 and 2 at 2.97 Å)", "Br": "6 Cs at 3.58 to 3.68 Å"}, "shortest_distances_of_other_pairs_Å": {"Cs–Cs": 3.78}, "lowest_mixture_of_other_formulas": [{"formula": "Cs3OBr", "space_group": "P6_3/mmc", "share_of_atoms": 0.769, "formation_energy_eV_per_atom": -1.576, "structure_is_from": "the Materials Project"}, {"formula": "Cs2O", "space_group": "R-3m", "share_of_atoms": 0.231, "formation_energy_eV_per_atom": -1.195, "structure_is_from": "the Materials Project"}], "energy_above_that_mixture_meV_per_atom": 59}, "notes_on_the_results": {"notes": ["The relaxed crystal is itself among the listed phases, one from Alexandria.", "No moments survive from a start with parallel spins.", "The band gap is indirect, from the zone-boundary point k = (0.5, 0.5, 0) to Γ. The least direct gap lies at Γ. Here k is in the reciprocal axes of the conventional cell."], "on_the_method": {"known_error": "On compounds with a large volume per atom in our tests, it missed measured formation enthalpies by 0.06 eV per atom and volumes by 1.7% on average. Its competing phases and elements may have used any of our builds. Put on one zero, their energies agreed within 0.13 meV per atom in nine of ten, but about one magnetic run in fifty ended in another state."}}, "run_times": {"relaxation_and_ground_state": ["The learned potential PET-MAD, first guess at the structure, which DFT may not use (13 atoms): 13 s on 4 vCPUs (AMD EPYC).", "r²SCAN+rVV10 single point (13 atoms, 24 k-points, spin-polarised): 35 s on 4 vCPUs (Intel Xeon).", "r²SCAN+rVV10 relaxation, 2 runs (13 atoms): 23 s (24 k-points, 7 steps) and 27 s (80 k-points, 2 steps) on 16 vCPUs (Intel Xeon).", "r²SCAN+rVV10 single point with band energies, 3 runs (13 atoms, 24 k-points): from 10 s (bands at 15 k-points) to 19 s (bands at 64 k-points) on 16 vCPUs (Intel Xeon), summing to 41 s.", "Together these used 27 vCPU-minutes."]}}